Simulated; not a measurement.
{"formula": "YNbO4", "space_group": "I4_1/a", "property": "point defect", "of": {"defect": "Ti on Nb's site"}, "method": {"name": "HSE06 supercell at one k-point, with the atoms held where r²SCAN left them after a search in PBEsol, and corrected for its size", "program": "VASP 6.6.1, with our DFT code for the band gap and the permittivities, and pydefect 0.10.1 for the correction", "known_error": "Only two deep acceptors' levels were checked, which were 0.06 and 0.13 eV deeper than measured."}, "notes": ["Charges from +3 to −1 were calculated, in a supercell of 60 atoms whose images lie 9.9 Å apart. There, at one mean-value k-point, away from Γ, VASP relaxed 13 defect structures with PBEsol, and then, with r²SCAN, the best at each charge that the defect held. A relaxation stops, often at its first step in the second functional, once it is predicted to gain under 4 meV more in the first or 8 meV in the second, and that gain is counted. One that runs out of steps may have up to 50 meV left. The size correction (after Kumagai and Oba) uses a static permittivity of 14 to 21 by axis.", "Where Ti has a partly filled d or f shell, its levels are less sure, since its structures and spins are r²SCAN's, and a hybrid too can misplace such a shell.", "This Ti has no valence electron left to give once the defect's charge is −1, so at +1 the further holes are on the host's atoms, some of which may have formed a new bond. Only the nearest neighbours are listed, so longer bonds may be left out.", "In such a compound of Nb, HSE06's gap may be too wide as well as too narrow, and the levels' depths err with it.", "The remaining notes are on the crystal's structure and ground state.", "A measured crystal that otherwise matches it is reported with a distortion to a lower symmetry, which the calculated one lacks.", "In a wide-gap oxide of Ti, V, Nb, Ta, Mo or W, the gap in r²SCAN is typically 0 to 15% below the measured edge of absorption, by our tests."], "caution": "Some of these results are doubtful; see the notes after them.", "values": {"host_band_gap_eV": 5.46, "stable_charges": [1, -1], "transition_levels": [{"charges": "+1/-1", "above_valence_band_eV": 1.2, "below_conduction_band_eV": 4.25}]}, "structure": {"origin_choice": 2, "cell": {"a": 5.198, "c": 10.983}, "sites": [["Y", "4a", 0, 0.25, 0.125], ["Nb", "4b", 0, 0.25, 0.625], ["O", "16f", 0.1774, 0, 0.2853]], "relaxed_in": "r²SCAN", "starting_structure": "a calculated one from the Materials Project"}, "ground_state": {"method": "r²SCAN", "program": "our DFT code", "energy_above_hull_meV_per_atom": 0, "magnetic_order": "none"}, "notes_on_the_results": {"notes": ["VASP then ran HSE06 on four of the defect's structures and on the perfect cell, with the atoms held. Those are the states that were stable in r²SCAN or might become so, and the hybrid hasn't tested any other charge. The valence-band top is the perfect cell's highest level, moved by r²SCAN's step from its k-point to the true top, and the gap of 5.5 eV is HSE06's by our DFT code.", "As the Fermi level rises through the gap, the defect's charge goes from +1 to −1. (+1/−1) lies 1.20 eV above the valence-band top and 4.25 eV below the conduction-band bottom. It takes more than one electron at once (negative U), and there the charge 0 lies 0.33 eV higher.", "Counting from the valence-band top, the study from r²SCAN's energies, in the same gap, has (+1/−1) at 1.09 eV.", "At a charge of −1, it has 4 O at 1.86 Å, where Nb had 4 O at 1.87 Å. At a charge of +1, it has 5 O at 1.81 to 2.11 Å, where Nb had 4 O at 1.87 Å, and lies 0.5 Å off the site, and one O atom has moved 1.0 Å off its site.", "At a charge of +1, HSE06 leaves a force of 1.2 eV/Å, net of any in the perfect cell, on an atom, so that state might gain up to some tenths of an eV by relaxing.", "Another form of this crystal is 3 meV per atom lower, so this one may be unstable to a distortion that this supercell can't hold."]}, "run_times": {"this_property": ["Our DFT code, r²SCAN single point (12 atoms, 75 k-points): 5 s on 4 vCPUs (AMD EPYC).", "Our DFT code, HSE06 single point with band energies (12 atoms, 32 k-points, bands at 3 k-points): 29 s on 16 vCPUs (AMD EPYC).", "Our DFT code, r²SCAN single point with band energies (12 atoms, 128 k-points, bands at 4 k-points): 8 s on 4 vCPUs (AMD EPYC).", "Our DFT code, r²SCAN DFPT Γ-point phonons, permittivity and Born charges with their ground state (12 atoms, 75 k-points, further k-points of its own for the field's response): 14 s on 16 vCPUs (AMD EPYC).", "pydefect, finite-size charge corrections, 21 runs: 2 to 3 s each on 4 vCPUs, summing to 50 s.", "Its runs, timed or not, include those on the perfect crystal, and the semilocal search for the defect's structures."]}}